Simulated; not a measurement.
{"formula": "BaPdSi", "space_group": "P2_13", "property": "Seebeck coefficient against doping and temperature", "of": {"carriers": "electrons"}, "method": {"name": "Boltzmann equation at a constant relaxation time, on HSE06's bands with spin–orbit coupling, as our own script fitted them to its levels and r²SCAN's", "program": "The DFT code and BoltzTraP2 26.3.1", "known_error": "In our tests on five undoped semimetals at 300 K, it had the wrong sign in two, and missed the measured coefficients by 8 to 79 μV/K, while it gave another, Fe₂VAl, a false gap of about 1 eV. In later tests with the DFT code on ScAs and WSi₂, whose bands overlap by over 1 eV, it had the right signs, and missed their small coefficients by up to 7 μV/K. Our only test on a doped crystal whose bands overlap by over 0.1 eV in r²SCAN was Cu₃SbSe₄, which is really a semiconductor, and there it missed measured coefficients by up to 370 μV/K."}, "notes": ["BoltzTraP2 interpolated the bands from 571 k-points that symmetry leaves distinct, and misses further points near the edges by about 3 meV.", "Each mass is that of one parabolic band with as many electrons and the same conductivity or Seebeck coefficient. Those are of the electrons alone, and count the undoped crystal's own among them.", "While one sign of carrier conducts, the coefficient depends on how the relaxation time changes with energy, and not on its length. The second set of values has scattering in proportion to the density of states, which in doped crystals missed measurements by more, nearly always falling short, and sometimes had the wrong sign. Among undoped semimetals it had the measured sign in CoSi, NbP, NbAs, TaAs and ScAs, but on r²SCAN's bands not in Fe₂VAl.", "Doping only moves the Fermi level in the static crystal's bands, which is crude at 10²¹ per cm³. Phonon drag and polarons are left out, and whether the crystal can be so doped or so heated isn't calculated."], "caution": "Some of these results are doubtful; see the notes after them.", "values": {"net_doping_per_cm3": [1e+18, 1e+19, 1e+20, 1e+21], "seebeck_coefficient_microvolt_per_K": {"300 K": [8, 8, 8, 6], "600 K": [16, 16, 15, 11], "900 K": [22, 22, 22, 15]}, "seebeck_coefficient_with_scattering_by_density_of_states_microvolt_per_K": {"300 K": [-4, -4, -4, -2], "600 K": [-8, -8, -8, -3], "900 K": [-12, -12, -11, -3]}, "conductivity_over_relaxation_time_1e18_per_ohm_m_s": {"300 K": [120, 120, 120, 100], "600 K": [120, 120, 120, 100], "900 K": [120, 120, 120, 100]}, "undoped_seebeck_coefficient_microvolt_per_K": {"300 K": 8, "600 K": 16, "900 K": 22}, "undoped_seebeck_coefficient_with_scattering_by_density_of_states_microvolt_per_K": {"300 K": -4, "600 K": -8, "900 K": -12}, "undoped_conductivity_over_relaxation_time_1e18_per_ohm_m_s": {"300 K": 120, "600 K": 120, "900 K": 120}, "undoped_carriers_of_each_sign_per_cm3": {"300 K": 9.6e+20, "600 K": 9.9e+20, "900 K": 1e+21}, "fermi_level_above_the_conduction_band_bottom_eV": {"300 K": [0.37, 0.38, 0.39, 0.52], "600 K": [0.38, 0.38, 0.39, 0.53], "900 K": [0.39, 0.39, 0.4, 0.53]}, "conductivity_mass_in_electron_masses": {"300 K": [0.6, 0.6, 0.6, 0.64], "600 K": [0.6, 0.61, 0.61, 0.65], "900 K": [0.62, 0.62, 0.62, 0.66]}, "seebeck_mass_in_electron_masses": {"300 K": [0.57, 0.56, 0.56, 0.54], "600 K": [0.59, 0.58, 0.58, 0.55], "900 K": [0.6, 0.6, 0.59, 0.56]}, "overlap_of_these_bands_eV": 0.83}, "structure": {"cell": {"a": 6.702}, "sites": [["Ba", "4a", 0.1132, 0.1132, 0.1132], ["Pd", "4a", 0.845, 0.845, 0.845], ["Si", "4a", 0.4047, 0.4047, 0.4047]], "relaxed_in": "r²SCAN", "starting_structure": "a calculated one from the Materials Project"}, "ground_state": {"method": "r²SCAN", "program": "dft", "energy_above_hull_meV_per_atom": 0, "magnetic_order": "none"}, "notes_on_the_results": {"notes": ["The bands are r²SCAN's, corrected by a fit to HSE06's own levels at 46 k-points. Near the edges the fit misses a point that is left out of it by about 19 meV, on average.", "The bands have an overlap of 0.83 eV, against an overlap of 0.69 eV in r²SCAN with spin–orbit coupling. A narrow gap or an overlap can change much with the method, and these results with it.", "Within 0.3 eV of their bottom, the conduction bands have minima at Γ (one valley).", "If the real crystal has a gap, even HSE06 may leave it too narrow or closed, since the structure was relaxed without one, which can move the bonds that set it.", "The undoped crystal's own electrons and holes change the coefficient by 10 μV/K or more up to 10²¹ per cm³ at 300 K, up to 10²¹ at 600 K and up to 10²¹ at 900 K, and the second set's often at heavier doping and lower temperature too. Those values, of which some even have their sign reversed, hang on the overlap, and on giving electrons and holes the same relaxation time.", "The undoped values hang on the overlap, and the coefficient above all on the assumption that electrons and holes have the same relaxation time. At 300, 600 and 900 K the two sets disagree even in its sign, so the bands alone don't settle it.", "No doping that was calculated gives the coefficient the carriers' own sign, so they have no power factor.", "The remaining notes are on the crystal's structure and ground state.", "Learned potentials relaxed some other structures of this formula and put them higher, and DFT didn't calculate them, so one may still be lower."]}, "run_times": {"this_property": ["r²SCAN+SOC single point with band energies, 11 runs (12 atoms, 250 k-points): from 20 s (bands at 4 k-points) to 87 s (bands at 84 k-points) on 16 vCPUs (AMD EPYC), summing to 11 min.", "Gaussian-process model of a hybrid's correction to the bands, 4 runs: 2 to 5 s each on 4 vCPUs (AMD EPYC), summing to 13 s.", "HSE06+SOC single point with band energies, 4 runs (12 atoms, 3×3×3 k-mesh, light settings): from 8.2 min (bands at 9 k-points) to 11 min (bands at 12 k-points) on 32 vCPUs (AMD EPYC), summing to 38 min.", "BoltzTraP2, band interpolation and Boltzmann transport (12 atoms, 24 bands, 571 irreducible k-points): 12 s on 4 vCPUs (AMD EPYC).", "BoltzTraP2, band interpolation and search for valleys (12 atoms, 24 bands, 571 irreducible k-points): 9 s on 4 vCPUs (AMD EPYC).", "Together these used 23 vCPU-hours."]}}